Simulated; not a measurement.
{"series": "Selective deposition: Si(NCO)₄ [tetrakis(isocyanato)silane] on a layer of each inhibitor on bare Ru(0001)", "what_changes": "the inhibitor", "about": "These values are gathered from the members' own records, and the series may have further members that aren't given here. A pair of members is compared in the methods that have both. The methods disagree on it if two put it in opposite orders, each by more than any stated margin, and it's otherwise too close to tell if one is within that margin. Signs are counted likewise. A percentage is null where the mean size is within the margin. Agreement between methods doesn't show that they're right.", "quantities": [{"quantity": "the whole precursor's adsorption energy on the full layer, in eV", "methods_and_checks": ["Plane-wave PAW DFT on slabs in the DFT code. Learned potentials proposed the structures, r²SCAN+rVV10 converged them, and any other method is a single point on those. Energies have no zero-point terms. Each member has the fastest of its searched reactions, by transition-state theory at 250 °C and 10 Pa, so the sort can change along the series. A product can fall back until its by-product leaves, or until a further step uses it up, which is assumed to take a second. An H atom that splits off an arriving molecule on a metal is assumed not to return. The layer is one packing in a small periodic cell, on an ideal slab, and a missing molecule repeats in every cell. A real layer has a range of gaps, and boundaries and dirt, and can spread aside to make room. A co-reactant can also change it, as by hydrolysing a silane's remaining ligands. So these numbers don't say whether a real film grows. No barrier in a layer has been checked against a measurement. Forty cases on layers were searched again, from another seed and with twice the effort. In r²SCAN+rVV10, 76 bound states moved by 0.06 eV on average (5% of the binding), and three were lower by 0.2 to 0.9 eV. 126 reactions' tops moved by 0.15 eV (13% of their mean distance from the gas's level): 12 were lower by 0.2 to 1.3 eV, and 14 higher by 0.2 to 1.0. So the fastest rate at 250 °C moved over a hundredfold on 17 of 75 faces. Both searches share their potentials and their rules for sites, and can miss the same path. These are calculated steps on ideal slabs, and no forecast of whether or where a film grows, even where the methods agree. A rule that we built on such steps called 22 of 50 published cases of selective deposition rightly (44%), where always saying “no selectivity” gets 25."], "members": [{"member": "aniline", "r²SCAN+rVV10": -1.77, "rev-vdW-DF2": -1.49, "optB88-vdW": -1.7}]}, {"quantity": "the energy of the fastest reaction's top on the full layer, from the reactants, in eV"}, {"quantity": "the whole precursor's adsorption energy on the layer with one molecule missing, in eV", "methods_and_checks": ["Plane-wave PAW DFT on slabs in the DFT code. Learned potentials proposed the structures, r²SCAN+rVV10 converged them, and any other method is a single point on those. Energies have no zero-point terms. Each member has the fastest of its searched reactions, by transition-state theory at 250 °C and 10 Pa, so the sort can change along the series. A product can fall back until its by-product leaves, or until a further step uses it up, which is assumed to take a second. An H atom that splits off an arriving molecule on a metal is assumed not to return. The layer is one packing in a small periodic cell, on an ideal slab, and a missing molecule repeats in every cell. A real layer has a range of gaps, and boundaries and dirt, and can spread aside to make room. A co-reactant can also change it, as by hydrolysing a silane's remaining ligands. So these numbers don't say whether a real film grows. No barrier in a layer has been checked against a measurement. Forty cases on layers were searched again, from another seed and with twice the effort. In r²SCAN+rVV10, 76 bound states moved by 0.06 eV on average (5% of the binding), and three were lower by 0.2 to 0.9 eV. 126 reactions' tops moved by 0.15 eV (13% of their mean distance from the gas's level): 12 were lower by 0.2 to 1.3 eV, and 14 higher by 0.2 to 1.0. So the fastest rate at 250 °C moved over a hundredfold on 17 of 75 faces. Both searches share their potentials and their rules for sites, and can miss the same path. These are calculated steps on ideal slabs, and no forecast of whether or where a film grows, even where the methods agree. A rule that we built on such steps called 22 of 50 published cases of selective deposition rightly (44%), where always saying “no selectivity” gets 25."], "members": [{"member": "aniline", "r²SCAN+rVV10": -3.26, "rev-vdW-DF2": -2.93, "optB88-vdW": -2.92}]}, {"quantity": "the energy of the fastest reaction's top on the layer with one molecule missing, from the reactants, in eV"}]}